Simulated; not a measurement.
{"formula": "Y2PdPt", "space_group": "P2_1/m", "property": "electric field gradients and quadrupole couplings", "method": {"name": "r²SCAN", "program": "our DFT code", "known_error": "These runs use's own PAW data, which differ from the ground state's."}, "notes": ["The gradients are for atoms at rest. Vzz is the tensor's principal value of largest size. A coupling is the size of eQVzz/h, for the isotope's tabulated quadrupole moment Q (Stone, IAEA, INDC(NDS)-0833, 2021). A site's number counts its element's sites in the structure's order.", "Spin–orbit coupling is left out, which can move the gradients at and beside Pt. In our tests it moved some heavy elements' by next to nothing, and Bi's in Bi₂Se₃ by over half.", "We haven't compared a gradient at Pt with measurement, so the known error doesn't cover it."], "caution": "Some of these results are doubtful; see the notes after them.", "structure": {"cell": {"a": 5.553, "b": 4.543, "c": 7.028, "beta": 89.98}, "sites": [["Y", "2e", 0.143, 0.25, 0.1786], ["Y", "2e", 0.3592, 0.25, 0.6881], ["Pd", "2e", 0.8505, 0.25, 0.539], ["Pt", "2e", 0.6566, 0.25, 0.044]], "relaxed_in": "r²SCAN", "starting_structure": "a calculated one from the Open Quantum Materials Database"}, "values": {"sites": {"Y1": {"Vzz_1e21_V_per_m2": 4.0, "asymmetry": 0.88}, "Y2": {"Vzz_1e21_V_per_m2": 4.57, "asymmetry": 0.62}, "Pd": {"Vzz_1e21_V_per_m2": -6.25, "asymmetry": 0.39, "isotope": "105Pd", "quadrupole_coupling_size_MHz": 99.7, "highest_NQR_line_MHz": 29.1}, "Pt": {"Vzz_1e21_V_per_m2": -19.5, "asymmetry": 0.71, "Vzz_axis": "along b"}}}, "ground_state": {"method": "r²SCAN", "program": "our DFT code", "energy_above_hull_meV_per_atom": 1, "magnetic_order": "none"}, "notes_on_the_results": {"notes": ["By Löwdin's projections in our DFT code, Pt's d orbitals hold 9.05 electrons, and dxy + dx²−y² − (dxz + dyz)/2 − dz² is +0.03, with z along the axis of Vzz. These counts move charge from anions to cations, so they compare only between sites with like neighbours, and to about 0.03 electron. A positive imbalance makes Vzz more positive, but uneven p orbitals, which aren't counted, often outweigh it.", "The gradient at Pd and Pt is what is left of large parts that cancel. In our repeats of gradients over 0.3 × 10²¹ V/m² that passed our other checks, our DFT code's and VASP's sizes differed by over a quarter at 3 of 36 sites of Pd.", "At Y1, Y2 and Pd, a coarser mesh of k-points may change the gradient by up to a quarter, or by 0.04 × 10²¹ V/m² where it is small.", "Where the asymmetry is near 1, Vzz's sign and axis say little."]}, "run_times": {"this_property": ["Our DFT code, r²SCAN single point with electric field gradients (8 atoms, 2,160 k-points): 40 s on 16 vCPUs (Intel Xeon).", "Our DFT code, r²SCAN single point with electric field gradients on a coarser k-mesh as a check (8 atoms, 1,008 k-points): 73 s on 4 vCPUs (Intel Xeon).", "Our DFT code, r²SCAN single point (8 atoms, 480 k-points): 10 s on 16 vCPUs (AMD EPYC).", "Together these used 18 vCPU-minutes."]}}